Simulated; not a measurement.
{"formula": "Sr2AgGe2", "space_group": "C2/m", "property": "relaxed structure and formation energy", "method": {"name": "r²SCAN", "program": "dft", "known_error": "On alloys and other crystals with few anions or none in our tests, it missed measured formation enthalpies by 0.05 eV per atom and volumes by 1.5% on average. Its competing phases and elements may have used one too. Put on one zero, their energies agreed within 0.13 meV per atom in nine of ten, but about one magnetic run in fifty ended in another state."}, "notes": ["A learned potential took the relaxation's first steps, and DFT finished it. No distortion of lower symmetry was looked for, except any that an order of spins or orbitals brings, so the crystal may be unstable against one.", "The hull is built from a list of measured and predicted phases of these elements, in the same method. Most of those were relaxed by a learned potential and then loosely by DFT, which in a few left the potential's cell as it was.", "In our tests the cohesive energies of 22 transition metals missed by 0.4 eV per atom on average, and a compound carries its elements' errors in proportion.", "The states at the Fermi level are averaged over about 0.1 eV.", "A label such as Sr1 counts that element's sites, in the structure's order.", "The formation energy is relative to fcc Sr (ferromagnetic in r²SCAN, unlike the real metal; the moments lower that metal by about 8 meV per Sr atom), fcc Ag and diamond Ge.", "Our list of phases has no other structure of this formula, so none was compared."], "structure": {"cell": {"a": 11.471, "b": 4.628, "c": 11.446, "beta": 118.39}, "sites": [["Sr", "4i", 0.0931, 0, 0.3981], ["Sr", "4i", 0.293, 0, 0.8433], ["Ag", "4i", 0.4228, 0, 0.1758], ["Ge", "4i", 0.0503, 0, 0.9269], ["Ge", "4i", 0.3852, 0, 0.393]], "relaxed_in": "r²SCAN", "before_relaxation": {"source": "a calculated one from the Alexandria database", "space_group": "C2/m", "cell": {"a": 11.521, "b": 4.666, "c": 11.522, "beta": 118.78}, "sites": [["Sr", "4i", 0.0921, 0, 0.3972], ["Sr", "4i", 0.2957, 0, 0.8415], ["Ag", "4i", 0.4174, 0, 0.1734], ["Ge", "4i", 0.0548, 0, 0.9296], ["Ge", "4i", 0.3833, 0, 0.3929]]}}, "values": {"formation_energy_eV_per_atom": -0.584, "energy_above_hull_meV_per_atom": 12, "cohesive_energy_eV_per_atom": 3.43, "band_gap_eV": 0.0, "states_at_fermi_level_per_eV_per_atom": 0.41, "unenhanced_sommerfeld_coefficient_mJ_per_K2_per_mol_of_atoms": 0.96, "density_g_per_cm3": 5.32, "volume_Å3_per_atom": 26.73, "magnetic_order": "none", "dimensions_of_bonding": 3, "is_polar": false, "nearest_neighbours_Å": {"Ge–Ge": 2.44, "Ag–Ge": 2.68, "Sr–Ge": 3.25}, "neighbours": {"Sr1": "6 Ge at 3.25 to 3.38 Å, 2 Ag at 3.30 Å and 4 Sr (1 at 3.84, 1 at 3.95 and 2 at 3.97 Å)", "Sr2": "7 Ge at 3.32 to 3.51 Å and 4 Ag (2 at 3.32, 1 at 3.36 and 1 at 3.37 Å)", "Ag": "3 Ge (2 at 2.68 and 1 at 2.72 Å) and 6 Sr at 3.30 to 3.37 Å", "Ge1": "1 Ge at 2.44 Å, 2 Ag at 2.68 Å and 6 Sr at 3.27 to 3.51 Å", "Ge2": "1 Ge at 2.61 Å, 1 Ag at 2.72 Å (Ge–Ge–Ag 109°) and 7 Sr at 3.25 to 3.40 Å"}, "lowest_mixture_of_other_formulas": [{"formula": "Sr3AgGe3", "space_group": "C2/m", "share_of_atoms": 0.84, "formation_energy_eV_per_atom": -0.635, "structure_is_from": "our own calculations"}, {"formula": "SrAg5", "space_group": "P6/mmm", "share_of_atoms": 0.08, "formation_energy_eV_per_atom": -0.181, "structure_is_from": "the Materials Project"}, {"formula": "Sr2AgGe3", "space_group": "Fmmm", "share_of_atoms": 0.08, "formation_energy_eV_per_atom": -0.6, "structure_is_from": "OQMD"}], "energy_above_that_mixture_meV_per_atom": 12}, "notes_on_the_results": {"notes": ["The relaxed crystal is itself among the listed phases, one from Alexandria.", "No moments survive from a start with parallel spins. The first, coarse run had moments, which died in the relaxation."]}, "run_times": {"relaxation_and_ground_state": ["The learned potential PET-MAD, first guess at the structure, which DFT may not use (10 atoms): 14 s on 4 vCPUs (AMD EPYC).", "r²SCAN single point, 2 runs (10 atoms): 13 s (128 k-points, light settings) and 28 s (40 k-points, spin-polarised) on 4 vCPUs (AMD EPYC).", "r²SCAN single point, 2 runs (10 atoms): 11 s (128 k-points, spin-polarised, light settings) and 14 s (450 k-points) on 16 vCPUs (AMD EPYC).", "r²SCAN relaxation (10 atoms, 192 k-points, spin-polarised, 6 steps): 25 s on 16 vCPUs (AMD EPYC).", "r²SCAN single point with band energies (10 atoms, 200 k-points, bands at 278 k-points): 26 s on 16 vCPUs (AMD EPYC).", "Together these used 24 vCPU-minutes."]}}